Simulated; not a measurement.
{"formula": "CaInBi2", "space_group": "P4/mmm", "property": "relaxed structure and formation energy", "method": {"name": "r²SCAN+rVV10", "program": "our DFT code"}, "notes": ["A learned potential took the relaxation's first steps, and DFT finished it. No distortion of lower symmetry was looked for, except any that an order of spins or orbitals brings, so the crystal may be unstable against one.", "The values with spin–orbit coupling rest on a further run, with no atom moved. All the others leave it out. In our tests on six compounds, our DFT code and VASP differed by 0.01 eV per atom on average in the coupling's effect on the formation energy.", "The hull is built from a list of measured and predicted phases of these elements, in the same method. Most of those were relaxed by a learned potential and then loosely by DFT, which in a few left the potential's cell as it was.", "Without spin–orbit coupling, which lowers free atoms of Tl, Pb, Bi and Po, the cohesive energy is too high.", "The states at the Fermi level are averaged over about 0.1 eV.", "The formation energy is relative to fcc Ca, fcc In and rhombohedral Bi."], "structure": {"cell": {"a": 4.257, "c": 6.592}, "sites": [["Ca", "1a", 0, 0, 0], ["In", "1b", 0, 0, 0.5], ["Bi", "2h", 0.5, 0.5, 0.2384]], "relaxed_in": "r²SCAN+rVV10", "before_relaxation": {"source": "a calculated one from the Alexandria database", "space_group": "P4/mmm", "cell": {"a": 4.345, "c": 6.6}, "sites": [["Ca", "1a", 0, 0, 0], ["In", "1b", 0, 0, 0.5], ["Bi", "2h", 0.5, 0.5, 0.2384]]}}, "values": {"formation_energy_eV_per_atom": -0.418, "energy_above_hull_meV_per_atom": 101, "cohesive_energy_eV_per_atom": 2.91, "band_gap_eV": 0.0, "states_at_fermi_level_per_eV_per_atom": 0.48, "unenhanced_sommerfeld_coefficient_mJ_per_K2_per_mol_of_atoms": 1.13, "density_g_per_cm3": 7.96, "volume_Å3_per_atom": 29.87, "magnetic_order": "none", "formation_energy_with_spin_orbit_eV_per_atom": -0.432, "band_gap_with_spin_orbit_eV": 0.0, "states_at_fermi_level_with_spin_orbit_per_eV_per_atom": 0.4, "dimensions_of_bonding": 3, "is_polar": false, "nearest_neighbours_Å": {"Bi–Bi": 3.14, "Ca–In": 3.3}, "neighbours": {"Ca": "2 In at 3.30 Å and 8 Bi at 3.40 Å", "In": "2 Ca at 3.30 Å and 8 Bi at 3.47 Å", "Bi": "2 Bi at 3.14 and 3.45 Å, 4 Ca at 3.40 Å and 4 In at 3.47 Å"}, "lowest_mixture_of_other_formulas": [{"formula": "Ca5In2Bi6", "space_group": "Pbam", "share_of_atoms": 0.65, "formation_energy_eV_per_atom": -0.781, "structure_is_by_analogy": true}, {"formula": "InBi", "space_group": "F-43m", "share_of_atoms": 0.3, "formation_energy_eV_per_atom": -0.04, "structure_is_from": "the Materials Project"}, {"formula": "Bi", "share_of_atoms": 0.05}], "energy_above_that_mixture_meV_per_atom": 101}, "notes_on_the_results": {"notes": ["Another structure of this formula, one from Alexandria in space group P4/mmm too but with its atoms arranged differently, lies 35 meV per atom below the crystal. That structure has a formation energy of −0.454 eV per atom and 29.0 Å³ per atom, and is listed with 4 atoms in its primitive cell. On its own mesh of k-points, that structure's gap is zero in r²SCAN+rVV10.", "The InBi in the mixture lies 13 meV per atom below a measured form, which is in space group P4/nmm (COD 9008957).", "No moments survive from a start with parallel spins."], "on_the_method": {"known_error": "On compounds with a large volume per atom in our tests, it missed measured formation enthalpies by 0.06 eV per atom and volumes by 1.7% on average. Its competing phases and elements may have used any of our builds. Put on one zero, their energies agreed within 0.13 meV per atom in nine of ten, but about one magnetic run in fifty ended in another state."}}, "run_times": {"relaxation_and_ground_state": ["The learned potential PET-MAD, first guess at the structure, which DFT may not use (4 atoms): 16 s on 4 vCPUs (Intel Xeon).", "Our DFT code, r²SCAN+rVV10 single point, 3 runs (4 atoms): from 7 s (294 k-points, light settings) to 10 s (294 k-points, spin-polarised, light settings) on 4 vCPUs (Intel Xeon), summing to 27 s.", "Our DFT code, r²SCAN+rVV10 relaxation (4 atoms, 294 k-points, 6 steps): 18 s on 4 vCPUs (Intel Xeon).", "Our DFT code, r²SCAN+rVV10 relaxation (4 atoms, 1,694 k-points, 6 steps): 16 s on 16 vCPUs (Intel Xeon).", "Our DFT code, r²SCAN+rVV10 single point with band energies (4 atoms, 384 k-points, bands at 186 k-points): 13 s on 4 vCPUs (Intel Xeon).", "Our DFT code, r²SCAN+rVV10 single point with density of states (4 atoms, 1,372 k-points): 33 s on 4 vCPUs (Intel Xeon).", "Our DFT code, r²SCAN+rVV10+SOC single point with density of states (4 atoms, 1,372 k-points): 29 s on 16 vCPUs (Intel Xeon).", "Together these used 19 vCPU-minutes."]}}